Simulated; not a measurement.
{"formula": "CsTlO", "space_group": "C2/m", "property": "effective masses", "method": {"name": "r²SCAN+rVV10 without spin–orbit coupling or phonons, as the bare bands' conductivity masses, averaged over each edge's carriers at 300 K", "program": "The DFT code and BoltzTraP2 26.3.1", "known_error": "In our tests against HSE06 with spin–orbit coupling, r²SCAN's mean masses were 8% off for the electrons of 12 semiconductors and 13% off for the holes of nine, which were mostly too light."}, "notes": ["A carrier's mass is the harmonic mean over directions.", "The distance to the next band is the least at one k-point, among the states within 0.1 eV of the edge.", "Coordinates of k are in the reciprocal axes of the conventional cell.", "The remaining notes are on the crystal's structure and ground state.", "The gap in r²SCAN+rVV10 is typically 20 to 30% too narrow, by our tests."], "values": {"electron_mass_mₑ": 0.42, "electron_masses_by_direction_mₑ": {"at 19° from c": 0.32, "along b": 0.45, "at 19° from the normal to the bc plane": 0.54}, "electron_density_of_states_mass_mₑ": 0.65, "effective_density_of_conduction_states_at_300_K_per_cm3": 1.3e+19, "conduction_bottom_at": "near k = (0.67, 0, −0.56)", "distance_to_the_next_conduction_band_eV": 1.05, "hole_mass_mₑ": 1.5, "hole_masses_by_direction_mₑ": {"at 5° from a": 0.87, "along b": 1.2, "at 5° from the normal to the ab plane": 9.4}, "hole_density_of_states_mass_mₑ": 4.6, "effective_density_of_valence_states_at_300_K_per_cm3": 2.5e+20, "valence_top_at": "near k = (0.09, 0.34, −0.32)", "distance_to_the_next_valence_band_eV": 0.57}, "structure": {"cell": {"a": 14.025, "b": 3.738, "c": 6.542, "beta": 106.33}, "sites": [["Cs", "4i", 0.1202, 0, 0.3426], ["Tl", "4i", 0.352, 0, 0.1415], ["O", "4i", 0.2477, 0, 0.7955]], "relaxed_in": "r²SCAN+rVV10", "starting_structure": "a calculated one from the Materials Project"}, "ground_state": {"method": "r²SCAN+rVV10", "program": "dft", "energy_above_hull_meV_per_atom": 0, "magnetic_order": "none"}, "run_times": {"this_property": ["r²SCAN+rVV10 single point with band energies, 2 runs (6 atoms, 72 k-points): 8 s (bands at 1 k-point) and 13 s (bands at 104 k-points) on 4 vCPUs (Intel Xeon).", "r²SCAN+rVV10 single point with band energies, 4 runs (6 atoms, 72 k-points): from 5 s (bands at 291 k-points) to 14 s (bands at 252 k-points) on 16 vCPUs, summing to 31 s.", "BoltzTraP2, band interpolation and Boltzmann transport (6 atoms, 2 bands, 607 irreducible k-points): 7 s on 4 vCPUs (AMD EPYC).", "Together these used 10 vCPU-minutes."]}}